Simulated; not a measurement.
{"formula": "YPd2F8", "space_group": "C2/m", "property": "a calculation that gave no result", "of": {"calculation": "magnetocrystalline anisotropy", "settings": {"functional": "r2SCAN", "self-consistent": false}}, "method": {"name": "magnetocrystalline anisotropy, for the crystal as relaxed in r²SCAN", "program": "dft"}, "notes": ["The remaining notes are on the crystal's structure and ground state.", "Without a U, r²SCAN can turn an insulating oxide or halide with moments into a metal.", "r²SCAN can give a metal moments that are too large, or that the real one lacks, and can choose the wrong order."], "structure": {"cell": {"a": 9.282, "b": 7.097, "c": 4.913, "beta": 99.37}, "sites": [["Y", "2a", 0, 0, 0], ["Pd", "4i", 0.3792, 0, 0.738], ["F", "4i", 0.1666, 0, 0.7388], ["F", "4i", 0.4099, 0, 0.2527], ["F", "8j", 0.1188, 0.2224, 0.2506]], "relaxed_in": "r²SCAN", "starting_structure": "a calculated one from the Alexandria database"}, "ground_state": {"method": "r²SCAN", "program": "dft", "energy_above_hull_meV_per_atom": 111, "magnetic_order": "antiferromagnetic"}, "notes_on_the_results": {"notes": ["The anisotropy is not settled, since the spins' response to spin–orbit coupling could not be solved.", "The remaining notes are on the crystal's structure and ground state.", "The ground state's Fermi level lies about 0.5 eV below a gap of about 0.4 eV, with 1 hole between them for every 11 atoms."]}, "run_times": {"this_calculation": ["r²SCAN single point with force-theorem magnetic anisotropy, stopped by an error (11 atoms, 288 k-points, spin-polarised): 72 s on 16 vCPUs (AMD EPYC)."]}}